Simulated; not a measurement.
{"formula": "NiIrO4", "space_group": "P2/c", "property": "band gap", "method": {"name": "HSE06, without phonons or spin–orbit coupling", "program": "dft", "known_error": "In our tests on 44 magnetic insulators of 3d metals, HSE06 missed the measured gap, mostly an edge of absorption, by 0.7 eV on average, and was usually too wide."}, "notes": ["Whether the gap is direct is judged in the zone of the magnetic cell, which is twice as large as the crystal's primitive cell and folds its bands.", "HSE06 with spin–orbit coupling isn't set up here for magnets.", "Spin–orbit coupling, which is left out, may change this gap.", "An atomic sphere holds only a third to three quarters of a 4d or 5d ion's spin.", "The remaining notes are on the crystal's structure and ground state.", "The ground state's two gaps alone don't show whether spin–orbit coupling has inverted the bands.", "The magnetic orders were compared without spin–orbit coupling, which is strong on Ir, and can change which is lowest.", "r²SCAN+U can choose the wrong magnetic order, or give one to a crystal that really has none."], "caution": "Some of these results are doubtful; see the notes after them.", "structure": {"cell": {"a": 4.424, "b": 5.559, "c": 5.026, "beta": 91.23}, "sites": [["Ni", "2e", 0, 0.1499, 0.25], ["Ir", "2f", 0.5, 0.6599, 0.25], ["O", "4g", 0.2407, 0.1172, 0.5914], ["O", "4g", 0.2712, 0.3916, 0.0707]], "relaxed_in": "r²SCAN+U (U = 2.4 eV on Ni)", "starting_structure": "a calculated one from the Open Quantum Materials Database"}, "values": {"band_gap_eV": 1.05, "gap_type": "indirect", "least_direct_gap_eV": 1.25, "band_gap_with_spin_orbit_eV": null, "sizes_of_the_largest_moments_within_atomic_spheres_μB": {"Ni": 1.56, "Ir": 0.95, "O": 0.33}}, "ground_state": {"method": "r²SCAN+U", "program": "dft", "energy_above_hull_meV_per_atom": 39, "band_gap_eV": 0.16, "band_gap_with_spin_orbit_eV": 0.15, "magnetic_order": "antiferromagnetic"}, "notes_on_the_results": {"notes": ["HSE06 can hold up moments and open a false gap in a compound of a 4d or 5d metal that is really a metal, as many ruthenates and molybdates are.", "The remaining notes are on the crystal's structure and ground state.", "The crystal's relaxation began in space group P-1 with 12 atoms in the primitive cell, and ended within 0.03 Å of the higher symmetry of space group P2/c.", "The crystal lies 39 meV per atom above another structure of this formula, one from OQMD in space group Cmmm."]}, "run_times": {"this_property": ["HSE06 single point with band energies, 3 runs (24 atoms, 30 k-points, spin-polarised): from 53 s (bands at 12 k-points) to 57 s (bands at 11 k-points) on 16 vCPUs (AMD EPYC), summing to 2.8 min."]}}